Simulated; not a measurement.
{"formula": "Ba2LaTaO6", "space_group": "C2/m", "property": "effective masses", "method": {"name": "r²SCAN without spin–orbit coupling or phonons, as the bare bands' conductivity masses, averaged over each edge's carriers at 300 K", "program": "The DFT code and BoltzTraP2 26.3.1", "known_error": "In our tests against HSE06 with spin–orbit coupling, r²SCAN's mean masses were 8% off for the electrons of 12 semiconductors and 13% off for the holes of nine, which were mostly too light."}, "notes": ["A carrier's mass is the harmonic mean over directions.", "The distance to the next band is the least at one k-point, among the states within 0.1 eV of the edge.", "Spin–orbit coupling on its heavy atoms can change the masses markedly.", "Coordinates of k are in the reciprocal axes of the conventional cell.", "The remaining notes are on the crystal's structure and ground state.", "In a wide-gap oxide of Ti, V, Nb, Ta, Mo or W, the gap in r²SCAN is typically 0 to 15% below the measured edge of absorption, by our tests."], "caution": "Some of these results are doubtful; see the notes after them.", "values": {"electron_mass_mₑ": 0.81, "electron_masses_by_direction_mₑ": {"along b": 0.51, "at 2° from c": 0.6, "at 2° from the normal to the bc plane": 16}, "electron_density_of_states_mass_mₑ": 1.7, "effective_density_of_conduction_states_at_300_K_per_cm3": 5.7e+19, "conduction_bottom_at": "zone-boundary point k = (1, 0, 0)", "distance_to_the_next_conduction_band_eV": 0.11, "hole_mass_mₑ": 2.9, "hole_masses_by_direction_mₑ": {"at 16° from the normal to the bc plane": 2.3, "at 16° from c": 2.5, "along b": 4.5}, "hole_density_of_states_mass_mₑ": 8.7, "effective_density_of_valence_states_at_300_K_per_cm3": 6.4e+20, "valence_top_at": "near k = (0.68, 0.3, −0.59)", "distance_to_the_next_valence_band_eV": 0.04}, "structure": {"cell": {"a": 10.533, "b": 6.095, "c": 6.169, "beta": 125.15}, "sites": [["Ba", "4i", 0.2479, 0, 0.7412], ["La", "2a", 0, 0, 0], ["Ta", "2d", 0, 0.5, 0.5], ["O", "4i", 0.2738, 0, 0.2024], ["O", "8j", 0.0394, 0.269, 0.3145]], "relaxed_in": "r²SCAN", "starting_structure": "a calculated one from the Materials Project"}, "ground_state": {"method": "r²SCAN", "program": "dft", "energy_above_hull_meV_per_atom": 0, "magnetic_order": "none"}, "notes_on_the_results": {"notes": ["HSE06 puts the conduction bottom at Γ, so the electrons' masses may differ from these."]}, "run_times": {"this_property": ["r²SCAN single point with band energies, 2 runs (10 atoms, 60 k-points): 6 s (bands at 1 k-point) and 19 s (bands at 100 k-points) on 4 vCPUs (Intel Xeon).", "r²SCAN single point with band energies, 4 runs (10 atoms, 60 k-points): from 7 s (bands at 320 k-points) to 22 s (bands at 261 k-points) on 16 vCPUs, summing to 60 s.", "BoltzTraP2, band interpolation and Boltzmann transport (10 atoms, 9 bands, 608 irreducible k-points): 10 s on 4 vCPUs (Intel Xeon).", "Together these used 18 vCPU-minutes."]}}